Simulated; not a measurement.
{"material": "amorphous Al₀.₈Sc₀.₂O₁.₅ on monolayer WSe₂", "family": "amorphous insulators on monolayer channels", "design": {"channel": "WSe2", "host": "Al", "guest": "Sc", "share": 0.2, "nitrogen": 0}, "what": "one periodic stack of amorphous Al₀.₈Sc₀.₂O₁.₅ and monolayer WSe₂, with two interfaces", "formula": "Al45Sc11W12H8O88Se24", "method": "A stack is periodic, with one perfect trigonal prismatic sheet of 12 formula units between the two faces of a film of the insulator. The film was melted and quenched alone by the learned potential PET-MAD, with every mass set to 25 u, and four hydrogens on each face, which extra anions balance (two H₂O in an oxide). Restraints kept it within 21 Å, the anions apart, and each hydrogen on an anion near its face. That potential, with D3's dispersion, laid the sheet on the film and set the stack's height. Then r²SCAN+rVV10 relaxed its atoms for up to about eight steps at Γ, and r²SCAN at one other k-point lined up the sheet and the film's middle by the potentials at their atoms. The insulator's edges are medians over 6 cells of the glass alone, which PET-MAD quenched and r²SCAN relaxed. They are from PBE0 with 1/ε∞ of exact exchange, in one snapshot of PET-MAD's zero-point and 300 K vibrations. The sheet is cut from the 2H crystal, as r²SCAN+rVV10 relaxes that. Its edges are the free sheet's in HSE06, each moved as spin–orbit coupling moves r²SCAN's. The code is our DFT code, but for the crystal, the spin–orbit shifts and the glass's ε∞, which are VASP's.", "check_against_measurements": {"summary": "This method failed its check, against 20 barriers for holes by photoemission on MoS₂ and WS₂ of one or more layers. A change of insulator was 1.31 eV off (root mean square), where 0.5 was allowed and predicting no change gives 1.28. The values were 1.0 eV off, and the worst, one each of TiO₂ and ZnO, 2.5 eV. Three changes of channel on silica were 0.95 eV off, against 0.57. Six conduction edges by internal photoemission were from 0.4 eV too low to 1.4 eV too high. These figures are from before hydrogen was tethered to the anions in the melt. The channel's gap, which the barrier for electrons subtracts, is unchecked, as are the density, the permittivity and the bonds.", "properties": {}}, "caveats": ["The barriers rest on the dipoles of the film's faces, which the potential and the assumed amount of hydrogen set, and the standard errors leave that out. The potential feels no long-range field, and nothing keeps a film unpolarised. So a stack's barriers are for the film's middle, between faces whose own can differ by 2 eV. An insulator that is grown on a sheet may meet it quite differently, and its screening of the sheet's gap isn't included.", "A stack has a gap if r²SCAN gives it over 0.3 eV at its one k-point. The others are averaged in, and the mean is unsound if they are the majority.", "By our own rule, a cell is partly crystallised if its cations' strongest Bragg peak is over half a perfect crystal's. Glassy ones have 0.15 to 0.4 of it, and some lie between.", "The hybrid's gaps of these glasses can miss those of real films by about 2 eV either way. Silica's is 9.9 eV against a measured 8.9 (Afanas'ev and Stesmans, 2000).", "The quick quench leaves defects in some films, such as molecules of water, or silicon with under four anions."], "this_stack": {"electron_barrier_ev": 1.346, "hole_barrier_ev": 3.875, "r2scan_gap_at_one_k_point_ev": 2.276}, "mean_of_all_stacks": {"electron_barrier_ev": 1.637, "hole_barrier_ev": 3.582, "percent_with_a_gap": 100.0}, "partly_crystallised": false, "strongest_bragg_peak_of_the_cations": 0.174, "closest_pair_across_without_hydrogen": {"atoms": "Se–O", "angstrom": 2.99}, "hydrogens_on_no_anion": 0, "oxygens_with_two_or_more_hydrogens": 1, "quench_ps": 13.8, "structure_from_learned_potential": {"lattice_angstrom": [[11.424, 0.0, 0.0], [-5.712, 9.894, 0.0], [0.0, 0.0, 26.035]], "sites_fractional": [["W", 0.1568, 0.6653, 0.0502], ["Se", 0.8239, 0.3312, 0.9855], ["Se", 0.8225, 0.3325, 0.1125], ["W", 0.3225, 0.9976, 0.0505], ["Se", 0.9909, 0.6652, 0.9858], ["Se", 0.9893, 0.6643, 0.1136], ["W", 0.1576, 0.1654, 0.0508], ["Se", 0.8231, 0.832, 0.9863], ["Se", 0.8233, 0.832, 0.1139], ["W", 0.3241, 0.4988, 0.0504], ["Se", 0.9918, 0.1663, 0.9873], ["Se", 0.9896, 0.1658, 0.1142], ["W", 0.4899, 0.8325, 0.0507], ["Se", 0.1573, 0.4987, 0.9862], ["Se", 0.1566, 0.4983, 0.1136], ["W", 0.4896, 0.3317, 0.0502], ["Se", 0.1567, 0.9987, 0.9865], ["Se", 0.1558, 0.9974, 0.1143], ["W", 0.6566, 0.6653, 0.0502], ["Se", 0.3231, 0.3317, 0.9865], ["Se", 0.324, 0.3323, 0.1144], ["W", 0.8231, 0.9986, 0.0503], ["Se", 0.49, 0.6667, 0.9867], ["Se", 0.4904, 0.6656, 0.1146], ["W", 0.6565, 0.1651, 0.0496], ["Se", 0.3236, 0.8316, 0.9866], ["Se", 0.3228, 0.8314, 0.1145], ["W", 0.8235, 0.4985, 0.0491], ["Se", 0.4884, 0.164, 0.9866], ["Se", 0.4905, 0.1653, 0.114], ["W", 0.9897, 0.8313, 0.05], ["Se", 0.6557, 0.498, 0.9858], ["Se", 0.6574, 0.4985, 0.1135], ["W", 0.99, 0.3325, 0.05], ["Se", 0.6562, 0.9979, 0.9863], ["Se", 0.6573, 0.0, 0.1142], ["O", 0.3555, 0.4353, 0.6291], ["O", 0.5659, 0.6786, 0.4582], ["O", 0.2157, 0.8248, 0.5614], ["Al", 0.383, 0.136, 0.7557], ["O", 0.4744, 0.6911, 0.8059], ["O", 0.4647, 0.3981, 0.4502], ["O", 0.4938, 0.7727, 0.5237], ["O", 0.518, 0.2561, 0.3887], ["O", 0.5553, 0.2344, 0.4962], ["O", 0.3532, 0.7177, 0.5999], ["Al", 0.9898, 0.9122, 0.6617], ["O", 0.8979, 0.2362, 0.6082], ["Al", 0.6102, 0.3995, 0.3473], ["Al", 0.2937, 0.8122, 0.8522], ["O", 0.4527, 0.5492, 0.3669], ["Al", 0.784, 0.6502, 0.54], ["Al", 0.6828, 0.17, 0.752], ["O", 0.3499, 0.0236, 0.6987], ["Al", 0.3446, 0.5837, 0.8483], ["O", 0.2569, 0.431, 0.8125], ["O", 0.6982, 0.7414, 0.5525], ["O", 0.836, 0.5863, 0.5917], ["O", 0.2253, 0.4199, 0.303], ["Al", 0.0577, 0.0329, 0.7762], ["O", 0.1979, 0.7764, 0.6671], ["O", 0.6378, 0.849, 0.3576], ["O", 0.6479, 0.1982, 0.5968], ["O", 0.2267, 0.0863, 0.7811], ["O", 0.025, 0.4213, 0.7525], ["O", 0.4291, 0.9591, 0.6162], ["Al", 0.6248, 0.1489, 0.532], ["Al", 0.1977, 0.6414, 0.6325], ["Al", 0.1514, 0.9205, 0.443], ["Sc", 0.0726, 0.3561, 0.3582], ["O", 0.5094, 0.4359, 0.5588], ["O", 0.849, 0.3973, 0.4221], ["Al", 0.658, 0.4235, 0.756], ["O", 0.4378, 0.8152, 0.71], ["O", 0.7534, 0.3442, 0.7711], ["O", 0.4411, 0.9467, 0.8708], ["Al", 0.741, 0.1566, 0.6456], ["O", 0.0838, 0.7476, 0.4268], ["O", 0.2615, 0.2467, 0.3633], ["O", 0.1566, 0.3109, 0.7183], ["Al", 0.7755, 0.2873, 0.3695], ["O", 0.2085, 0.2258, 0.4548], ["Sc", 0.4606, 0.5955, 0.5764], ["Al", 0.8903, 0.1512, 0.5445], ["Al", 0.3813, 0.8393, 0.5404], ["Sc", 0.4527, 0.4711, 0.7922], ["Al", 0.2477, 0.9149, 0.6217], ["Al", 0.9205, 0.4344, 0.7991], ["O", 0.0346, 0.9678, 0.4174], ["O", 0.9752, 0.1585, 0.3838], ["O", 0.9705, 0.0435, 0.536], ["Al", 0.8728, 0.1496, 0.8381], ["O", 0.6598, 0.5584, 0.7929], ["O", 0.5652, 0.7391, 0.6301], ["O", 0.9484, 0.5981, 0.8025], ["O", 0.1237, 0.9604, 0.5052], ["O", 0.8026, 0.2437, 0.5143], ["Al", 0.4729, 0.7168, 0.3534], ["O", 0.7257, 0.9858, 0.5484], ["O", 0.2308, 0.8107, 0.7839], ["Al", 0.1085, 0.1391, 0.401], ["O", 0.9591, 0.3276, 0.8375], ["O", 0.125, 0.9729, 0.6165], ["O", 0.3115, 0.0548, 0.4253], ["Al", 0.3064, 0.8567, 0.7227], ["Al", 0.1245, 0.0569, 0.5566], ["O", 0.9735, 0.8526, 0.7929], ["Al", 0.3617, 0.239, 0.4169], ["Al", 0.0615, 0.7671, 0.8085], ["O", 0.4416, 0.5569, 0.7238], ["Al", 0.6616, 0.8302, 0.5], ["O", 0.651, 0.2335, 0.8765], ["O", 0.5087, 0.1014, 0.7806], ["O", 0.6765, 0.1227, 0.3968], ["O", 0.3222, 0.5017, 0.5111], ["Sc", 0.508, 0.1042, 0.4344], ["Al", 0.1189, 0.6617, 0.53], ["O", 0.6262, 0.1762, 0.689], ["O", 0.4925, 0.9947, 0.5051], ["Al", 0.5608, 0.5571, 0.4172], ["Al", 0.7125, 0.8724, 0.5999], ["Al", 0.8104, 0.9832, 0.6974], ["Al", 0.9523, 0.3761, 0.4716], ["Al", 0.9462, 0.9305, 0.4806], ["Al", 0.3914, 0.6542, 0.4729], ["O", 0.9369, 0.7498, 0.6839], ["O", 0.7205, 0.5127, 0.4973], ["O", 0.8884, 0.7544, 0.4898], ["O", 0.8973, 0.2907, 0.3266], ["Al", 0.4963, 0.1278, 0.6439], ["Al", 0.8561, 0.5806, 0.6594], ["Al", 0.3618, 0.4026, 0.3256], ["O", 0.0078, 0.1469, 0.8022], ["O", 0.1412, 0.8192, 0.871], ["O", 0.7266, 0.5318, 0.7034], ["Sc", 0.9066, 0.432, 0.2756], ["O", 0.1004, 0.4449, 0.4284], ["O", 0.1944, 0.5215, 0.6714], ["O", 0.9696, 0.5315, 0.501], ["Al", 0.2952, 0.452, 0.6888], ["O", 0.857, 0.9284, 0.6362], ["Al", 0.2258, 0.5749, 0.2884], ["Sc", 0.7996, 0.7137, 0.7501], ["O", 0.7957, 0.9326, 0.4574], ["Al", 0.2013, 0.3275, 0.505], ["O", 0.6667, 0.9764, 0.6473], ["Sc", 0.7691, 0.0067, 0.3902], ["O", 0.2614, 0.7029, 0.4922], ["O", 0.6973, 0.5449, 0.3911], ["O", 0.2591, 0.6561, 0.8725], ["O", 0.5014, 0.4011, 0.3019], ["O", 0.8082, 0.5429, 0.2404], ["Al", 0.0988, 0.33, 0.7846], ["O", 0.7142, 0.0934, 0.807], ["O", 0.7394, 0.3786, 0.3235], ["O", 0.8318, 0.0448, 0.8905], ["O", 0.3842, 0.7046, 0.2982], ["O", 0.8988, 0.4491, 0.6565], ["O", 0.2302, 0.2342, 0.5568], ["O", 0.1051, 0.555, 0.3366], ["Al", 0.4879, 0.8414, 0.6432], ["Al", 0.5185, 0.7314, 0.7427], ["O", 0.7011, 0.8271, 0.7324], ["O", 0.1086, 0.5495, 0.2385], ["O", 0.8487, 0.3034, 0.2217], ["Al", 0.5557, 0.386, 0.5026], ["O", 0.081, 0.5576, 0.5843], ["O", 0.372, 0.7079, 0.4087], ["O", 0.0327, 0.2968, 0.5111], ["O", 0.9779, 0.0024, 0.7152], ["O", 0.4789, 0.3171, 0.7557], ["Sc", 0.8822, 0.4178, 0.5794], ["Sc", 0.1728, 0.6397, 0.4074], ["O", 0.396, 0.1845, 0.6184], ["Sc", 0.0095, 0.3533, 0.684], ["Al", 0.5697, 0.0837, 0.8422], ["O", 0.4448, 0.5135, 0.875], ["Al", 0.3763, 0.3138, 0.5965], ["Sc", 0.8625, 0.5871, 0.4416], ["O", 0.8282, 0.1526, 0.7079], ["H", 0.8214, 0.2103, 0.2275], ["H", 0.1179, 0.5243, 0.2039], ["H", 0.8111, 0.56, 0.2038], ["H", 0.7138, 0.5029, 0.2502], ["H", 0.5332, 0.578, 0.8875], ["H", 0.1473, 0.8941, 0.8901], ["H", 0.8942, 0.0172, 0.9016], ["H", 0.6034, 0.2488, 0.9036]]}, "structure_after_r2scan": {"lattice_angstrom": [[11.424, 0.0, 0.0], [-5.712, 9.894, 0.0], [0.0, 0.0, 26.035]], "sites_fractional": [["W", 0.1333, 0.6999, 0.0514], ["Se", 0.7999, 0.3663, 0.9866], ["Se", 0.7981, 0.3671, 0.1148], ["W", 0.2988, 0.0322, 0.0513], ["Se", 0.9666, 0.7003, 0.9874], ["Se", 0.9654, 0.6988, 0.1154], ["W", 0.1325, 0.1998, 0.0515], ["Se", 0.799, 0.8658, 0.9878], ["Se", 0.7989, 0.8663, 0.1157], ["W", 0.3, 0.5328, 0.051], ["Se", 0.9662, 0.2007, 0.9876], ["Se", 0.9661, 0.1997, 0.1158], ["W", 0.4667, 0.8667, 0.0512], ["Se", 0.1319, 0.5321, 0.9872], ["Se", 0.1331, 0.5327, 0.1147], ["W", 0.4653, 0.366, 0.0511], ["Se", 0.132, 0.0326, 0.9871], ["Se", 0.1328, 0.0331, 0.1156], ["W", 0.6323, 0.6995, 0.0515], ["Se", 0.2983, 0.3655, 0.9869], ["Se", 0.2994, 0.3664, 0.1155], ["W", 0.7995, 0.0333, 0.0514], ["Se", 0.4664, 0.7001, 0.9869], ["Se", 0.4658, 0.6998, 0.1155], ["W", 0.6328, 0.1996, 0.0509], ["Se", 0.2999, 0.8661, 0.9873], ["Se", 0.2999, 0.8665, 0.1155], ["W", 0.7989, 0.5326, 0.0507], ["Se", 0.465, 0.1991, 0.9872], ["Se", 0.4659, 0.1994, 0.1152], ["W", 0.9658, 0.8664, 0.0517], ["Se", 0.6321, 0.5329, 0.987], ["Se", 0.6323, 0.5324, 0.1153], ["W", 0.9651, 0.3659, 0.0516], ["Se", 0.6336, 0.033, 0.9867], ["Se", 0.6328, 0.0337, 0.1155], ["O", 0.3655, 0.4278, 0.6299], ["O", 0.5751, 0.6713, 0.4587], ["O", 0.225, 0.8204, 0.5613], ["Al", 0.3884, 0.1292, 0.7546], ["O", 0.4808, 0.6836, 0.8065], ["O", 0.474, 0.3921, 0.4499], ["O", 0.5022, 0.767, 0.5236], ["O", 0.5242, 0.2489, 0.388], ["O", 0.5643, 0.2283, 0.4952], ["O", 0.3608, 0.7105, 0.6], ["Al", 0.9967, 0.9058, 0.6623], ["O", 0.9047, 0.2283, 0.6081], ["Al", 0.6172, 0.3912, 0.3462], ["Al", 0.2951, 0.8025, 0.8522], ["O", 0.4603, 0.5426, 0.3669], ["Al", 0.7926, 0.6442, 0.5398], ["Al", 0.6875, 0.1632, 0.7515], ["O", 0.3571, 0.017, 0.6973], ["Al", 0.3511, 0.5777, 0.8492], ["O", 0.2627, 0.4254, 0.8127], ["O", 0.7075, 0.7358, 0.5524], ["O", 0.8439, 0.58, 0.5915], ["O", 0.2332, 0.4142, 0.3027], ["Al", 0.0633, 0.028, 0.7762], ["O", 0.2064, 0.7703, 0.6671], ["O", 0.6443, 0.8418, 0.3587], ["O", 0.6551, 0.1906, 0.596], ["O", 0.2318, 0.0798, 0.779], ["O", 0.0319, 0.4166, 0.7516], ["O", 0.4379, 0.9517, 0.6159], ["Al", 0.6325, 0.1419, 0.5311], ["Al", 0.2053, 0.635, 0.6325], ["Al", 0.1592, 0.9152, 0.4434], ["Sc", 0.0822, 0.3537, 0.3584], ["O", 0.5168, 0.428, 0.5585], ["O", 0.862, 0.3925, 0.4206], ["Al", 0.6627, 0.4165, 0.7554], ["O", 0.4447, 0.8084, 0.7103], ["O", 0.7579, 0.3372, 0.7703], ["O", 0.4447, 0.9352, 0.8692], ["Al", 0.748, 0.1498, 0.6454], ["O", 0.0914, 0.7421, 0.4278], ["O", 0.2685, 0.2401, 0.3634], ["O", 0.1633, 0.3046, 0.7187], ["Al", 0.7863, 0.2815, 0.3683], ["O", 0.2168, 0.2208, 0.4552], ["Sc", 0.4677, 0.5875, 0.5771], ["Al", 0.8974, 0.1442, 0.5446], ["Al", 0.39, 0.8338, 0.5405], ["Sc", 0.4582, 0.464, 0.7932], ["Al", 0.2562, 0.9098, 0.6221], ["Al", 0.9253, 0.4291, 0.7973], ["O", 0.0427, 0.9631, 0.4175], ["O", 0.9823, 0.155, 0.385], ["O", 0.9777, 0.0373, 0.5361], ["Al", 0.8777, 0.1444, 0.8379], ["O", 0.6647, 0.5509, 0.7925], ["O", 0.5727, 0.7323, 0.6297], ["O", 0.9495, 0.5927, 0.7983], ["O", 0.1298, 0.9544, 0.5055], ["O", 0.8099, 0.2364, 0.5133], ["Al", 0.4794, 0.7097, 0.3534], ["O", 0.733, 0.9793, 0.5483], ["O", 0.2358, 0.8065, 0.7836], ["Al", 0.1158, 0.1348, 0.4016], ["O", 0.9631, 0.3226, 0.8363], ["O", 0.1311, 0.9652, 0.6167], ["O", 0.3194, 0.0498, 0.4261], ["Al", 0.3142, 0.8514, 0.7228], ["Al", 0.1317, 0.0508, 0.5571], ["O", 0.9784, 0.8473, 0.7922], ["Al", 0.3691, 0.2329, 0.4173], ["Al", 0.0658, 0.7606, 0.8068], ["O", 0.4477, 0.5505, 0.7242], ["Al", 0.6696, 0.8233, 0.5001], ["O", 0.6443, 0.2246, 0.8755], ["O", 0.5126, 0.0921, 0.7791], ["O", 0.6865, 0.118, 0.3963], ["O", 0.3307, 0.4955, 0.5116], ["Sc", 0.5163, 0.0981, 0.4332], ["Al", 0.1266, 0.6575, 0.53], ["O", 0.6334, 0.1703, 0.6882], ["O", 0.5002, 0.9879, 0.504], ["Al", 0.5692, 0.5507, 0.4169], ["Al", 0.7204, 0.8662, 0.5999], ["Al", 0.816, 0.9756, 0.6975], ["Al", 0.9611, 0.3688, 0.4716], ["Al", 0.954, 0.9246, 0.4807], ["Al", 0.4008, 0.6477, 0.4734], ["O", 0.9435, 0.743, 0.6843], ["O", 0.7299, 0.5058, 0.4973], ["O", 0.8946, 0.7477, 0.4889], ["O", 0.9075, 0.2859, 0.3246], ["Al", 0.5038, 0.1205, 0.643], ["Al", 0.8629, 0.5741, 0.6595], ["Al", 0.3686, 0.3959, 0.3254], ["O", 0.0133, 0.142, 0.802], ["O", 0.1407, 0.8064, 0.8696], ["O", 0.7319, 0.5241, 0.7028], ["Sc", 0.8964, 0.4038, 0.2686], ["O", 0.1115, 0.4367, 0.4301], ["O", 0.201, 0.5117, 0.6696], ["O", 0.9787, 0.5254, 0.5004], ["Al", 0.3023, 0.4444, 0.6891], ["O", 0.8641, 0.9208, 0.6363], ["Al", 0.2312, 0.5689, 0.2892], ["Sc", 0.8063, 0.7053, 0.7505], ["O", 0.8031, 0.9263, 0.4575], ["Al", 0.2086, 0.3219, 0.5053], ["O", 0.6744, 0.9693, 0.6474], ["Sc", 0.7774, 0.0009, 0.3902], ["O", 0.2695, 0.6961, 0.4927], ["O", 0.7048, 0.5368, 0.3905], ["O", 0.2611, 0.6465, 0.8724], ["O", 0.5074, 0.3933, 0.3014], ["O", 0.8085, 0.5258, 0.2368], ["Al", 0.1039, 0.3247, 0.7849], ["O", 0.7187, 0.0879, 0.8068], ["O", 0.7429, 0.3658, 0.322], ["O", 0.837, 0.0388, 0.89], ["O", 0.3904, 0.6989, 0.2985], ["O", 0.9041, 0.4409, 0.6559], ["O", 0.2364, 0.2286, 0.5572], ["O", 0.1215, 0.552, 0.3405], ["Al", 0.4954, 0.8344, 0.6433], ["Al", 0.5253, 0.7245, 0.7434], ["O", 0.7072, 0.8193, 0.7326], ["O", 0.1043, 0.5313, 0.2414], ["O", 0.8309, 0.2689, 0.2175], ["Al", 0.5646, 0.3795, 0.5023], ["O", 0.0874, 0.5543, 0.5844], ["O", 0.3816, 0.7015, 0.4096], ["O", 0.04, 0.2902, 0.5119], ["O", 0.9839, 0.9973, 0.715], ["O", 0.4841, 0.31, 0.7548], ["Sc", 0.8895, 0.4131, 0.5793], ["Sc", 0.1819, 0.6329, 0.4103], ["O", 0.4014, 0.1737, 0.6164], ["Sc", 0.0163, 0.3443, 0.6836], ["Al", 0.5715, 0.0743, 0.8414], ["O", 0.4505, 0.5064, 0.8753], ["Al", 0.3838, 0.306, 0.5963], ["Sc", 0.8709, 0.5804, 0.4411], ["O", 0.8345, 0.1458, 0.7078], ["H", 0.8027, 0.1746, 0.2206], ["H", 0.1191, 0.5263, 0.205], ["H", 0.8255, 0.5657, 0.2029], ["H", 0.713, 0.4897, 0.244], ["H", 0.5388, 0.5674, 0.889], ["H", 0.0917, 0.7611, 0.9003], ["H", 0.8941, 0.002, 0.8979], ["H", 0.594, 0.2336, 0.9031]]}, "definitions": "The barrier for holes is the channel's valence edge less the insulator's, and that for electrons is the insulator's conduction edge less the channel's. By our own rule, the glass's valence edge passes over one filled level for every 20 anions, which in oxides usually puts it 0.2 to 0.7 eV under the highest, and with nitrogen can put it further. Its conduction edge passes over up to as many empty levels that are spread over fewer than ten atoms.", "run_times": ["r²SCAN and HSE06 on the channel in our DFT code, 2 runs (3 to 12 atoms): 24 to 45 s each on 16 vCPUs (AMD EPYC, Intel Xeon).", "melt, quench and vibrations of the glass with PET-MAD, 6 runs (125 atoms): 2,991 to 3,122 s each on 4 vCPUs (AMD EPYC).", "r²SCAN relaxation of the glass in our DFT code, 6 runs (125 atoms): 108 to 453 s each on 16 vCPUs (AMD EPYC, Intel Xeon).", "levels of the glass in our DFT code, once with HSE06 and twice with dielectric-dependent PBE0, 6 runs (125 atoms): 178 to 411 s each on 16 vCPUs (AMD EPYC, Intel Xeon).", "melt and quench of the film with PET-MAD, 16 runs (152 atoms): 2,308 to 3,425 s each on 4 vCPUs (AMD EPYC).", "relaxation of the sheet on the film with PET-MAD and D3, 16 runs (188 atoms): 581 to 938 s each on 4 vCPUs (AMD EPYC).", "r²SCAN+rVV10 relaxation of the stack in our DFT code, 16 runs (188 atoms): 78 to 265 s each on 16 vCPUs (AMD EPYC, Intel Xeon)."]}